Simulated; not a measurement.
{"formula": "C24H30Fe4O14", "space_group": "P-1", "property": "magnetic ground state among collinear orders", "method": {"name": "r²SCAN+rVV10", "program": "dft", "known_error": "On insulators without a U in our tests, it told rightly whether a magnet has a net moment or is an antiferromagnet in 124 of 135, missed measured ordered moments by 0.4 μB on average, and gave an order to 9 of 22 that really have none. Its competing phases and elements may have used any of our builds. Put on one zero, their energies agreed within 0.13 meV per atom in nine of ten, but about one magnetic run in fifty ended in another state."}, "notes": ["The moments are spins alone, and a site's is that within a sphere whose radius is about 0.4 of its atom's shortest bond.", "A label such as Fe1 counts that element's sites, in the structure's order.", "Without a U, the gap in r²SCAN+rVV10 of a compound with moments on an open d shell can be several times too narrow."], "caution": "Some of these results are doubtful; see the notes after them.", "structure": {"cell": {"a": 4.968, "b": 11.872, "c": 12.373, "alpha": 61.89, "beta": 86.18, "gamma": 91.61}, "sites": [["Fe", "2i", 0.0217, 0.1393, 0.3913], ["Fe", "2i", 0.4324, 0.9876, 0.6252], ["H", "2i", 0.1035, 0.8037, 0.1882], ["H", "2i", 0.0983, 0.8034, 0.9859], ["H", "2i", 0.1215, 0.4212, 0.543], ["H", "2i", 0.1309, 0.4808, 0.9471], ["H", "2i", 0.2164, 0.1582, 0.9699], ["H", "2i", 0.2296, 0.0315, 0.8492], ["H", "2i", 0.2863, 0.491, 0.3282], ["H", "2i", 0.3062, 0.6575, 0.3973], ["H", "2i", 0.2896, 0.4183, 0.1659], ["H", "2i", 0.3386, 0.9208, 0.0768], ["H", "2i", 0.3222, 0.4339, 0.8527], ["H", "2i", 0.3299, 0.2753, 0.0755], ["H", "2i", 0.3441, 0.656, -0.006], ["H", "2i", 0.3834, 0.5498, 0.6291], ["H", "2i", 0.4211, 0.315, 0.7114], ["C", "2i", -0.0028, 0.8758, 1.0013], ["C", "2i", 0.0151, 0.0026, 0.8798], ["C", "2i", 0.1045, 0.0244, 0.215], ["C", "2i", 0.122, 0.8938, 0.1018], ["C", "2i", 0.2546, 0.2611, 0.5283], ["C", "2i", 0.3158, 0.3889, 0.5245], ["C", "2i", 0.337, 0.4662, 0.9217], ["C", "2i", 0.392, 0.7019, 0.7627], ["C", "2i", 0.4306, 0.4859, 0.3931], ["C", "2i", 0.4569, 0.3645, 0.0341], ["C", "2i", 0.4924, 0.6179, 0.3819], ["C", "2i", 0.4922, 0.4079, 0.1322], ["O", "2i", 0.0566, 0.9309, 0.7307], ["O", "2i", 0.0704, 0.2567, 0.4644], ["O", "2i", 0.1469, 0.6991, 0.7459], ["O", "2i", 0.2463, 0.9896, 0.487], ["O", "2i", 0.3473, 0.0106, 0.2327], ["O", "2i", 0.3933, 0.1696, 0.5916], ["O", "2i", 0.4459, 0.1993, 0.3019]], "relaxed_in": "r²SCAN+rVV10", "starting_structure": "a measured one from the Crystallography Open Database"}, "values": {"magnetic_order": "antiferromagnetic", "kind_of_order_is_decided_in_this_method": true, "net_moment_μB_per_formula_unit": 0.0, "site_moments_μB": {"Fe1": [3.6, -3.6], "Fe2": [3.63, -3.63], "O1": [0.07, -0.07], "O2": [0.04, -0.04], "O3": [0.04, -0.04], "O4": [0.04, -0.04], "O5": [0.04, -0.04], "O6": [0.04, -0.04], "O7": [0.06, -0.06]}, "list_of_orders": [{"order": "spins opposed in all of the Fe2–Fe2 pairs at 3.00 Å, all of the Fe1–Fe1 pairs at 3.13 Å, all of the Fe1–Fe2 pairs at 3.74 Å, none of the Fe1–Fe1 pairs at 9.44 Å and none of the Fe2–Fe2 pairs at 9.44 Å", "energy_meV_per_magnetic_atom": -78}, {"order": "the ground state's order (spins opposed in all of the Fe2–Fe2 pairs at 3.00 Å, all of the Fe1–Fe1 pairs at 3.13 Å, all of the Fe1–Fe2 pairs at 3.74 Å, all of the Fe1–Fe1 pairs at 9.44 Å and all of the Fe2–Fe2 pairs at 9.44 Å)", "energy_meV_per_magnetic_atom": -78}, {"order": "spins opposed in all of the Fe2–Fe2 pairs at 3.00 Å, all of the Fe1–Fe1 pairs at 3.13 Å, all of the Fe1–Fe2 pairs at 3.74 Å, all of the Fe1–Fe1 pairs at 9.44 Å and none of the Fe2–Fe2 pairs at 9.44 Å", "energy_meV_per_magnetic_atom": -78}, {"order": "parallel spins", "energy_meV_per_magnetic_atom": 0}]}, "ground_state": {"method": "r²SCAN+rVV10", "program": "dft", "energy_above_hull_meV_per_atom": 104}, "notes_on_the_results": {"notes": ["By their coarse meshes of k-points, the list's energies can be several meV off.", "Spins are parallel out to 2.75 Å, and opposed in all of the Fe2–Fe2 pairs at 3.00 Å and in all of the Fe1–Fe1 pairs at 3.12 Å. The spins form alternating (001) layers, 2.5 to 8.3 Å apart. The pairs that O bridges at over 140° are Fe–O–Fe at 3.72 Å (143°), all opposed.", "This is the lowest state found from 35 collinear starts. The list's distances and energies, per Fe, are from rougher runs with fewer k-points, on the structure relaxed from parallel spins. With the two compared states relaxed and with the full k-points, this state lies 83 meV per Fe below parallel spins. The list leaves out further states, from −78 up."]}}